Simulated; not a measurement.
{"formula": "Ca6SnO8", "space_group": "Fm-3m", "property": "band gap", "method": {"name": "HSE06, without phonons or spin–orbit coupling, but for the values that name the coupling", "program": "dft"}, "notes": ["The change that spin–orbit coupling makes to the gap is from HSE06 made self-consistent with it."], "values": {"band_gap_eV": 4.9, "gap_type": "indirect, but nearly direct", "valence_top_at": "X", "conduction_bottom_at": "Γ", "least_direct_gap_eV": 4.92, "least_direct_gap_at": "Γ", "band_gap_with_spin_orbit_eV": 4.9, "gap_type_with_spin_orbit": "direct, or nearly so", "least_direct_gap_with_spin_orbit_eV": 4.9}, "structure": {"cell": {"a": 9.522}, "sites": [["Ca", "24d", 0, 0.25, 0.25], ["Sn", "4a", 0, 0, 0], ["O", "8c", 0.25, 0.25, 0.25], ["O", "24e", 0.2208, 0, 0]], "relaxed_in": "r²SCAN", "starting_structure": "a calculated one, made by putting other elements into a structure from the Materials Project or the Crystallography Open Database and relaxing it with the learned potential PET-OMat"}, "ground_state": {"method": "r²SCAN", "program": "dft", "energy_above_hull_meV_per_atom": 14, "band_gap_eV": 3.89, "band_gap_with_spin_orbit_eV": 3.88, "magnetic_order": "none"}, "notes_on_the_results": {"on_the_method": {"known_error": "In our tests on crystals other than halides to which it gave 4 to 6 eV, HSE06 missed 14 measured band gaps by 0.4 eV on average, nearly always too narrow, and 28 edges of absorption by as much, either way."}}, "run_times": {"this_property": ["HSE06 single point with band energies (15 atoms, 3×3×3 k-mesh, bands at 1 k-point): 10 s on 16 vCPUs (AMD EPYC).", "HSE06 single point (15 atoms, 16 k-points): 8 s on 16 vCPUs (AMD EPYC).", "HSE06+SOC single point (15 atoms, 16 k-points): 67 s on 16 vCPUs (Intel Xeon).", "Together these used 23 vCPU-minutes."]}}